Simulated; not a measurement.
{"formula": "Zn3P2S8", "space_group": "P-4n2", "property": "point defect", "of": {"defect": "interstitial H"}, "method": {"name": "HSE06 supercell at one k-point, with the atoms held where r²SCAN left them after a search in PBEsol, and corrected for its size", "program": "VASP 6.6.1, with our DFT code for the band gap and the permittivities, and pydefect 0.10.1 for the correction"}, "notes": ["Charges from +1 to −1 were calculated, in a supercell of 52 atoms whose images lie 11.1 Å apart. There, at one mean-value k-point, away from Γ, VASP relaxed eleven defect structures with PBEsol, and then, with r²SCAN, the best at each charge that the defect held. A relaxation stops, often at its first step in the second functional, once it is predicted to gain under 4 meV more in the first or 8 meV in the second, and that gain is counted. One that runs out of steps may have up to 50 meV left. The size correction (after Kumagai and Oba) uses a static permittivity of 8.0 to 9.2 by axis.", "Only its likeliest places were calculated, so a lower one may have been missed. Only the nearest neighbours are listed, so longer bonds may be left out.", "The remaining notes are on the crystal's structure and ground state.", "The gap in r²SCAN is typically 20 to 30% too narrow, by our tests."], "caution": "Some of these results are doubtful; see the notes after them.", "values": {"host_band_gap_eV": 3.46, "stable_charges": [1, -1], "transition_levels": [{"charges": "+1/-1", "above_valence_band_eV": 2.03, "below_conduction_band_eV": 1.43}]}, "structure": {"cell": {"a": 7.833, "c": 9.096}, "sites": [["Zn", "2a", 0, 0, 0], ["Zn", "4h", 0, 0.5, 0.0154], ["P", "4f", 0.2423, 0.2577, 0.25], ["S", "8i", 0.0235, 0.7485, 0.8622], ["S", "8i", 0.0312, 0.237, 0.3749]], "relaxed_in": "r²SCAN", "starting_structure": "a measured one from the Crystallography Open Database"}, "ground_state": {"method": "r²SCAN", "program": "our DFT code", "energy_above_hull_meV_per_atom": 0, "magnetic_order": "none"}, "notes_on_the_results": {"notes": ["VASP then ran HSE06 on three of the defect's structures and on the perfect cell, with the atoms held. Those are the states that were stable in r²SCAN or might become so, and the hybrid hasn't tested any other charge. The valence-band top is the perfect cell's highest level, moved by r²SCAN's step from its k-point to the true top, and the gap of 3.5 eV is HSE06's by our DFT code.", "As the Fermi level rises through the gap, the defect's charge goes from +1 to −1. (+1/−1) lies 2.03 eV above the valence-band top and 1.43 eV below the conduction-band bottom. It takes more than one electron at once (negative U), and there the charge 0 lies 0.28 eV higher.", "Counting from the valence-band top, the study from r²SCAN's energies, in the same gap, has (+1/−1) at 1.96 eV.", "At a charge of +1, it has 1 S at 1.36 Å. At a charge of −1, it has 1 S at 1.34 Å.", "HSE06 often makes so wide a gap too narrow, by a few tenths of an eV or, in the widest, by over 2 eV, so levels may lie further from one edge or both than is given, and one just inside the true gap may be missed."], "on_the_method": {"known_error": "This sort of defect wasn't checked systematically, but donors' levels deeper than 0.1 eV were 0.3 eV from measured ones on average, and anion vacancies' 0.5 eV."}}, "run_times": {"this_property": ["Our DFT code, r²SCAN single point (26 atoms, 3×3×3 k-mesh): 17 s on 4 vCPUs (AMD EPYC).", "Our DFT code, HSE06 single point with band energies (26 atoms, 3×3×3 k-mesh, bands at 1 k-point): 2.6 min on 16 vCPUs (AMD EPYC).", "Our DFT code, r²SCAN single point with band energies (26 atoms, 32 k-points, bands at 4 k-points): 17 s on 4 vCPUs (AMD EPYC).", "Our DFT code, r²SCAN DFPT Γ-point phonons, permittivity and Born charges with their ground state (26 atoms, 36 k-points, further k-points of its own for the field's response): 1.7 min on 16 vCPUs (AMD EPYC).", "pydefect, finite-size charge corrections, 13 runs: 2 to 3 s each on 4 vCPUs, summing to 29 s.", "Its runs, timed or not, include those on the perfect crystal, and the semilocal search for the defect's structures."]}}